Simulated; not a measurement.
{"formula": "C20H14O2S2", "space_group": "C2/c", "property": "electric field gradients and quadrupole couplings", "method": {"name": "r²SCAN+rVV10", "program": "dft", "known_error": "In our tests on 74 crystals, 83 quadrupole couplings of various elements lay typically 10% from the measured ones, and within 25% four times in five, though small ones can be far off."}, "notes": ["The gradients are for atoms at rest. Vzz is the tensor's principal value of largest size. A coupling is the size of eQVzz/h, for the isotope's tabulated quadrupole moment Q (Stone, IAEA, INDC(NDS)-0833, 2021). A site's number counts its element's sites in the structure's order.", "Our tests had no ²H. Where water or a CH₃, NH₃ or NH₄ group turns, a measured coupling is an average, and can be far smaller.", "The remaining notes are on the crystal's structure and ground state.", "In a crystal of molecules, the gap in r²SCAN+rVV10 was typically 35 to 45% narrower than by G₀W₀ in our tests."], "values": {"sites": {"C1": {"Vzz_1e21_V_per_m2": -2.17, "asymmetry": 0.23}, "C2": {"Vzz_1e21_V_per_m2": -0.7, "asymmetry": 0.66}, "C3": {"Vzz_1e21_V_per_m2": -1.86, "asymmetry": 0.19}, "C4": {"Vzz_1e21_V_per_m2": 2.5, "asymmetry": 0.32}, "C5": {"Vzz_1e21_V_per_m2": 3.94, "asymmetry": 0.26}, "C6": {"Vzz_1e21_V_per_m2": 2.67, "asymmetry": 0.28}, "C7": {"Vzz_1e21_V_per_m2": 1.18, "asymmetry": 0.18}, "C8": {"Vzz_1e21_V_per_m2": 2.1, "asymmetry": 0.49}, "C9": {"Vzz_1e21_V_per_m2": 3.34, "asymmetry": 0.12}, "C10": {"Vzz_1e21_V_per_m2": 3.35, "asymmetry": 0.23}, "C11": {"Vzz_1e21_V_per_m2": 3.14, "asymmetry": 0.11}, "H1": {"Vzz_1e21_V_per_m2": 2.92, "asymmetry": 0.07, "isotope": "2H", "quadrupole_coupling_size_MHz": 0.202, "highest_NQR_line_MHz": 0.155}, "H2": {"Vzz_1e21_V_per_m2": 2.83, "asymmetry": 0.03, "isotope": "2H", "quadrupole_coupling_size_MHz": 0.196, "highest_NQR_line_MHz": 0.148}, "H3": {"Vzz_1e21_V_per_m2": 2.71, "asymmetry": 0.02, "isotope": "2H", "quadrupole_coupling_size_MHz": 0.187, "highest_NQR_line_MHz": 0.141}, "H4": {"Vzz_1e21_V_per_m2": 2.78, "asymmetry": 0.05, "isotope": "2H", "quadrupole_coupling_size_MHz": 0.192, "highest_NQR_line_MHz": 0.146}, "H5": {"Vzz_1e21_V_per_m2": 2.86, "asymmetry": 0.06, "isotope": "2H", "quadrupole_coupling_size_MHz": 0.198, "highest_NQR_line_MHz": 0.151}, "H6": {"Vzz_1e21_V_per_m2": 2.85, "asymmetry": 0.04, "isotope": "2H", "quadrupole_coupling_size_MHz": 0.197, "highest_NQR_line_MHz": 0.15}, "H7": {"Vzz_1e21_V_per_m2": 2.9, "asymmetry": 0.05, "isotope": "2H", "quadrupole_coupling_size_MHz": 0.2, "highest_NQR_line_MHz": 0.153}, "O": {"Vzz_1e21_V_per_m2": -15.7, "asymmetry": 0.06, "Vzz_axis": "at 89° to its shortest bond (to C)", "isotope": "17O", "quadrupole_coupling_size_MHz": 9.7, "highest_NQR_line_MHz": 2.91}, "S": {"Vzz_1e21_V_per_m2": 16.7, "asymmetry": 0.49, "isotope": "33S", "quadrupole_coupling_size_MHz": 28.1, "highest_NQR_line_MHz": 14.6}}}, "structure": {"cell": {"a": 16.49, "b": 12.937, "c": 7.539, "beta": 104.78}, "sites": [["C", "4e", 0, 0.0845, 0.25], ["C", "4e", 0, 0.1935, 0.25], ["C", "8f", 0.0386, 0.1085, 0.8083], ["C", "8f", 0.0446, 0.4348, 0.2499], ["C", "8f", 0.0757, 0.2444, 0.3505], ["C", "8f", 0.0798, 0.4726, 0.7067], ["C", "8f", 0.0917, 0.2002, 0.8816], ["C", "8f", 0.0987, 0.3494, 0.3006], ["C", "8f", 0.1642, 0.4631, 0.7153], ["C", "8f", 0.1843, 0.3603, 0.3096], ["C", "8f", 0.2171, 0.4525, 0.2674], ["H", "8f", 0.0388, 0.4072, 0.6612], ["H", "8f", 0.0536, 0.265, 0.9058], ["H", "8f", 0.127, 0.2247, 0.7841], ["H", "8f", 0.1368, 0.1825, 1.0117], ["H", "8f", 0.1884, 0.3904, 0.6784], ["H", "8f", 0.2251, 0.2947, 0.3535], ["H", "8f", 0.2165, 0.0417, 0.7249], ["O", "8f", 0.1297, 0.1938, 0.4625], ["S", "8f", 0.0811, 0.012, 0.3787]], "relaxed_in": "r²SCAN+rVV10", "starting_structure": "a measured one from the Crystallography Open Database"}, "ground_state": {"method": "r²SCAN+rVV10", "program": "dft", "energy_above_hull_meV_per_atom": 196, "magnetic_order": "none"}, "notes_on_the_results": {"notes": ["Among the atoms of O, Vzz lies along 2 different directions.", "By Löwdin's projections, O's p orbital along the axis of Vzz holds 1.83 electrons, and the two across it 1.47 each on average. These counts move charge from anions to cations, so they compare only between sites with like neighbours, and to about 0.03 electron. In our tests such counts followed large changes of a gradient, but not always those of about 10%."]}, "run_times": {"this_property": ["r²SCAN+rVV10 single point with electric field gradients (76 atoms, 60 k-points): 43 s on 16 vCPUs (Intel Xeon).", "r²SCAN+rVV10 single point (76 atoms, 60 k-points): 51 s on 16 vCPUs (Intel Xeon).", "Together these used 25 vCPU-minutes."]}}